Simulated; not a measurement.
{"formula": "LiV3Co4Sb4", "space_group": "I-42m", "property": "magnetic ground state among collinear orders", "method": {"name": "r²SCAN", "program": "dft", "known_error": "On insulators without a U in our tests, it told rightly whether a magnet has a net moment or is an antiferromagnet in 124 of 135, missed measured ordered moments by 0.4 μB on average, and gave an order to 9 of 22 that really have none. Its competing phases and elements may have used any of our builds. Put on one zero, their energies agreed within 0.13 meV per atom in nine of ten, but about one magnetic run in fifty ended in another state."}, "notes": ["The values leave out spin–orbit coupling."], "caution": "Some of these results are doubtful; see the notes after them.", "values": {"magnetic_order": "none", "kind_of_order_is_decided_in_this_method": true, "net_moment_μB_per_formula_unit": 0.0}, "structure": {"cell": {"a": 5.76, "c": 11.497}, "sites": [["Li", "2a", 0, 0, 0], ["V", "2b", 0, 0, 0.5], ["V", "4d", 0, 0.5, 0.25], ["Co", "8i", 0.2326, 0.2326, 0.369], ["Sb", "4c", 0, 0.5, 0], ["Sb", "4e", 0, 0, 0.2373]], "relaxed_in": "r²SCAN", "starting_structure": "a calculated one from the Open Quantum Materials Database"}, "ground_state": {"method": "r²SCAN", "program": "dft", "energy_above_hull_meV_per_atom": 0}, "notes_on_the_results": {"notes": ["No moments survive from a start with parallel spins.", "Without spin–orbit coupling, a narrow gap in r²SCAN of a compound of Sb, Te, Hg or Tl can be too wide as well as too narrow."]}}